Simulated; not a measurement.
{"formula": "Fr3Pu2Cl8", "space_group": "P-1", "property": "relaxed structure and formation energy", "method": {"name": "r²SCAN+U (U = 1 eV on Pu)", "program": "dft", "known_error": "On 18 oxides and halides of Np and Pu in our tests, each left out of the fit of its elements' energies, it missed measured formation enthalpies by 0.04 eV per atom on average, but, partly against estimated enthalpies, it put some halides 0.05 to 0.27 too low."}, "notes": ["DFT took every step of the relaxation. No distortion of lower symmetry was looked for, except any that an order of spins or orbitals brings, so the crystal may be unstable against one.", "The values with spin–orbit coupling rest on a further run, with no atom moved and the spins started along c. All the others leave it out.", "The hull is built from a list of measured and predicted phases of these elements, in the same method. Most of those were relaxed by a learned potential and then loosely by DFT, which in a few left the potential's cell as it was.", "The energies of the metals with a U, and of O₂, F₂ and Cl₂, each have a shift that is fitted to measured formation enthalpies.", "The density takes Pu's mass number as 244.", "A label such as Fr1 counts that element's sites, in the structure's order.", "The formation energy is relative to bcc Fr (a calculated form, as the solid has never been made), Pu's fitted energy and Cl₂'s fitted energy.", "Our list of phases has no other structure of this formula, so none was compared.", "Nearly all the compounds of Fr from which the hull is built are copies of like elements' compounds, so a missing competing phase is likelier than usual.", "The moments on plutonium are the spins alone, without the orbital moment, which opposes the spin and is usually as large or larger. The real moments on plutonium, and their order, may be quite different, or they may vanish. With five 5f electrons plutonium's real moment is about 1 μB at most, and with six it is zero, so a larger spin here doesn't mean a larger real moment.", "Francium and plutonium have no stable isotopes, so this crystal is radioactive.", "The formation energy isn't corrected for spin–orbit coupling.", "In our tests on NpO₂ and PuO₂, the gap in r²SCAN+U was 0.9 to 1.4 eV too narrow (against the measured gaps in McCleskey et al., J. Appl. Phys. 113, 013515, 2013).", "r²SCAN+U can choose the wrong magnetic order, or give one to a crystal that really has none."], "caution": "Some of these results are doubtful; see the notes after them.", "structure": {"cell": {"a": 7.1, "b": 8.264, "c": 10.395, "alpha": 111.15, "beta": 91.01, "gamma": 110.98}, "sites": [["Fr", "1a", 0, 0, 0], ["Fr", "2i", 0.4669, 0.8588, 0.2248], ["Pu", "2i", 0.2362, 0.4764, 0.6148], ["Cl", "2i", 0.0217, 0.714, 0.6514], ["Cl", "2i", 0.0648, 0.2499, 0.7562], ["Cl", "2i", 0.4938, 0.2841, 0.5039], ["Cl", "2i", 0.477, 0.7469, 0.8668]], "relaxed_in": "r²SCAN+U (U = 1 eV on Pu)", "before_relaxation": {"source": "a guess, made by putting other elements into another crystal's structure, with its cell estimated from like compounds, by learned potentials and a fit to DFT's volumes", "space_group": "P-1", "cell": {"a": 7.35, "b": 8.388, "c": 10.115, "alpha": 110.74, "beta": 90.94, "gamma": 112.95}, "sites": [["Fr", "1a", 0, 0, 0], ["Fr", "2i", 0.4643, 0.8716, 0.2294], ["Pu", "2i", 0.2397, 0.4777, 0.6145], ["Cl", "2i", 0.0433, 0.7181, 0.6501], ["Cl", "2i", 0.0595, 0.2478, 0.7564], ["Cl", "2i", 0.4857, 0.2874, 0.5128], ["Cl", "2i", 0.491, 0.7477, 0.8686]]}}, "values": {"formation_energy_eV_per_atom": -2.317, "energy_above_hull_meV_per_atom": 15, "band_gap_eV": 0.27, "gap_is_direct": true, "least_direct_gap_eV": 0.27, "density_g_per_cm3": 4.57, "volume_Å3_per_atom": 40.27, "magnetic_order": "ferromagnetic", "kind_of_order_is_decided_in_this_method": false, "net_moment_μB_per_formula_unit": 11.0, "band_gap_with_spin_orbit_eV": 0.25, "dimensions_of_bonding": 3, "is_polar": false, "nearest_neighbours_Å": {"Pu–Cl": 2.75, "Fr–Cl": 3.47}, "neighbours": {"Fr1": "6 Cl (2 at 3.50, 2 at 3.58 and 2 at 3.75 Å)", "Fr2": "7 Cl at 3.47 to 3.83 Å", "Pu": "6 Cl at 2.75 to 2.87 Å [PuCl₆ octahedron, angles 77 to 106°]", "Cl1 and Cl3": "2 Pu at 2.82 to 2.87 Å (99 to 103° apart) and 2 Fr at 3.47 to 3.83 Å", "Cl2 and Cl4": "1 Pu at 2.75 to 2.77 Å and 3 Fr at 3.50 to 3.76 Å"}, "lowest_mixture_of_other_formulas": [{"formula": "Fr3Pu4Cl12", "space_group": "Im-3", "share_of_atoms": 0.487, "formation_energy_eV_per_atom": -2.33, "structure_is_by_analogy": true}, {"formula": "Fr2PuCl5", "space_group": "Pnma", "share_of_atoms": 0.41, "formation_energy_eV_per_atom": -2.378, "structure_is_by_analogy": true}, {"formula": "FrCl", "space_group": "Pm-3m", "share_of_atoms": 0.103, "formation_energy_eV_per_atom": -2.158, "structure_is_by_analogy": true}], "energy_above_that_mixture_meV_per_atom": 15}, "notes_on_the_results": {"notes": ["Through its 6 Cl, Pu shares edges with 2 Pu. That count leaves out Fr.", "The relaxed crystal is itself among the listed phases, one built by analogy with a form of Cs₃Pu₂Cl₈.", "The magnetic order is undecided, since the lowest states are too close to rank with confidence.", "Occupations of the f shells' natural orbitals, out of 1 for each spin, with U = 1 eV on Pu: Pu, majority 1.00 × 2, 0.99 × 3, 0.51, 0.04 and minority 0.02 × 3, 0.01 × 3, 0.00. These 5f orbitals are found without spin–orbit coupling, which would mix them, so the real states are combinations of them.", "The electrons with a U may settle in several states, and this is the lowest that a search found in this cell.", "The band gap is direct, at the zone-boundary point k = (0.5, −0.5, 0). Both edges of the gap belong to the majority spin. Here k is in the reciprocal axes of the conventional cell.", "Spin–orbit coupling changes the gap by at most a third, and on average narrows the direct gaps by under a third of the least one, so the bands are taken not to be inverted by it."]}, "run_times": {"relaxation_and_ground_state": ["r²SCAN+U single point, 24 runs (spin-polarised): from 17 s (13 atoms, 40 k-points, light settings) to 6.3 min (26 atoms, 24 k-points, light settings) on 16 vCPUs, summing to 44 min.", "r²SCAN+U single point, 2 runs (13 atoms, 12 k-points, spin-polarised, light settings): 44 to 76 s each on 4 vCPUs (Intel Xeon).", "r²SCAN+U search for the lowest filling of the orbitals, 2 runs (13 atoms, spin-polarised, light settings): 73 s (8 k-points) and 1.9 min (6 k-points) on 4 vCPUs (Intel Xeon).", "r²SCAN+U relaxation, 4 runs (spin-polarised): from 4.0 min (13 atoms, 90 k-points, 2 steps) to 20 min (13 atoms, 48 k-points, 17 steps) on 16 vCPUs (Intel Xeon), summing to 36 min.", "r²SCAN+U single point with band energies, 3 runs (13 atoms, spin-polarised): from 52 s (24 k-points, bands at 20 k-points) to 4.9 min (100 k-points, bands at 157 k-points) on 16 vCPUs (Intel Xeon), summing to 7.8 min.", "r²SCAN+U+SOC single point with band energies, 2 runs (13 atoms, 24 k-points): 8.9 min (bands at 20 k-points) and 37 min (with a search for the band edges over many further k-points) on 16 vCPUs (Intel Xeon).", "Together these used 36 vCPU-hours."]}}